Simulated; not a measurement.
{"series": "Ar through openings in monolayer 1H-WSe₂", "what_changes": "the opening", "about": "These values are gathered from the members' own records, and the series may have further members that aren't given here. A pair of members is compared in the methods that have both. The methods disagree on it if two put it in opposite orders, each by more than any stated margin, and it's otherwise too close to tell if one is within that margin. Signs are counted likewise. A percentage is null where the mean size is within the margin. Agreement between methods doesn't show that they're right.", "quantities": [{"quantity": "the highest saddle on the lowest way through that was found, over the free gas and the empty sheet (negative where it's no barrier to a molecule that comes from the gas), in eV", "methods_and_checks": ["Plane-wave PAW DFT in VASP 6.6.1, on a neutral, free-standing sheet. r²SCAN+rVV10 (in TaS₂ and NbS₂, rev-vdW-DF2) relaxed the minima and paths, which the learned potential PET-MAD-S 1.6 proposed, and the other functionals are single points at its structures. Energies are static, with no zero-point terms. This kind missed four of its five marks against measurements, in r²SCAN+rVV10, one of them only for want of two rates. The barriers out of bilayer silica's cage for Ar, Kr and Xe are 1% under, 11% over and 22% over those that we infer from release temperatures on Ru (Zhong et al., Adv. Funct. Mater. 29, 1806583), so their rise from Ar to Xe is 57% too steep. Ten wells on graphene are 19% deeper in all than values scaled from graphite's, and neon's twice as deep. Three wells' heights are within 4%. Of twelve measured limits on rates through perfect sheets, ten are met, and for two we have no rate. We found no measured barrier for a known vacancy, boundary or hole, so those are unchecked. The search can miss a lower path or minimum. Eight random cases were searched again, harder and from another seed: seven gave the same within 2 meV, and one a top 16% higher. In cells 1.8 times as large, three cases on graphene and h-BN had tops and wells within 7%. The other functionals are at the main one's lattice constant, so part of their spread is strain. In graphene and h-BN, RPBE gains about 0.8 eV for each Å by which the sheet's bonds lengthen in all, which can be most of a low barrier, and rev-vdW-DF2 a third of that. On the chalcogenides that turns the relaxations' noise into up to 0.01 eV, or all of helium's well. "], "members": [{"member": "no defect", "note": "In r²SCAN+rVV10 the cell's moment at the top isn't that of the empty sheet and the free gas, so the top and any rate assume that the spin changes freely on the way.", "r²SCAN+rVV10": 10.09, "HSE06+D3(BJ)": 9.84, "rev-vdW-DF2": 9.86, "RPBE+D3(0)": 10.4}, {"member": "one Se vacancy in the upper face", "note": "At the path's start one of the sheet's atoms has gone over to its other face, so the well there is of another form of the opening, and isn't given. The path's images include that atom's move, which the gas needn't cause. In the well that counts as within the opening the gas lies outside the sheet, one of whose atoms is 2.1 Å from its place, so its energy includes that change. The well within the opening lies at 2.57 eV from the free guest in r²SCAN+rVV10's final single points on the coarser mesh, but at 2.40 on the quicker settings, so either the softer datasets matter that much, or one of those runs is in another state.", "r²SCAN+rVV10": 8.95, "HSE06+D3(BJ)": 8.78, "rev-vdW-DF2": 8.66, "RPBE+D3(0)": 9.28}, {"member": "two Se vacancies, one in each face and as close as they can be", "r²SCAN+rVV10": 5.52, "HSE06+D3(BJ)": 5.06, "rev-vdW-DF2": 5.55, "RPBE+D3(0)": 6.16}], "agreement": {"margin": 0.05, "all methods": {"on_each_member's_sign": {"agree": 3, "disagree": 0}, "on_each_pair's_order": {"agree": 3, "disagree": 0}}, "HSE06+D3(BJ) against r²SCAN+rVV10": {"on_each_member's_sign": {"agree": 3, "disagree": 0}, "on_each_pair's_order": {"agree": 3, "disagree": 0}, "mean_difference": -0.293, "mean_absolute_difference_as_percent_of_the_mean_size": 3.6, "mean_absolute_difference_in_changes_between_members_as_percent_of_their_mean_size": 6.3}, "rev-vdW-DF2 against r²SCAN+rVV10": {"on_each_member's_sign": {"agree": 3, "disagree": 0}, "on_each_pair's_order": {"agree": 3, "disagree": 0}, "mean_difference": -0.163, "mean_absolute_difference_as_percent_of_the_mean_size": 2.2, "mean_absolute_difference_in_changes_between_members_as_percent_of_their_mean_size": 7.0}, "RPBE+D3(0) against r²SCAN+rVV10": {"on_each_member's_sign": {"agree": 3, "disagree": 0}, "on_each_pair's_order": {"agree": 3, "disagree": 0}, "mean_difference": 0.427, "mean_absolute_difference_as_percent_of_the_mean_size": 5.2, "mean_absolute_difference_in_changes_between_members_as_percent_of_their_mean_size": 7.2}}}, {"quantity": "the lowest unbonded minimum that was found at the opening before any hump of the way through, from above, over the free gas and the empty sheet (negative where it binds), in eV", "methods_and_checks": ["Plane-wave PAW DFT in VASP 6.6.1, on a neutral, free-standing sheet. r²SCAN+rVV10 (in TaS₂ and NbS₂, rev-vdW-DF2) relaxed the minima and paths, which the learned potential PET-MAD-S 1.6 proposed, and the other functionals are single points at its structures. Energies are static, with no zero-point terms. This kind missed four of its five marks against measurements, in r²SCAN+rVV10, one of them only for want of two rates. The barriers out of bilayer silica's cage for Ar, Kr and Xe are 1% under, 11% over and 22% over those that we infer from release temperatures on Ru (Zhong et al., Adv. Funct. Mater. 29, 1806583), so their rise from Ar to Xe is 57% too steep. Ten wells on graphene are 19% deeper in all than values scaled from graphite's, and neon's twice as deep. Three wells' heights are within 4%. Of twelve measured limits on rates through perfect sheets, ten are met, and for two we have no rate. We found no measured barrier for a known vacancy, boundary or hole, so those are unchecked. The search can miss a lower path or minimum. Eight random cases were searched again, harder and from another seed: seven gave the same within 2 meV, and one a top 16% higher. In cells 1.8 times as large, three cases on graphene and h-BN had tops and wells within 7%. The other functionals are at the main one's lattice constant, so part of their spread is strain. In graphene and h-BN, RPBE gains about 0.8 eV for each Å by which the sheet's bonds lengthen in all, which can be most of a low barrier, and rev-vdW-DF2 a third of that. On the chalcogenides that turns the relaxations' noise into up to 0.01 eV, or all of helium's well. "], "members": [{"member": "no defect", "r²SCAN+rVV10": -0.096, "HSE06+D3(BJ)": -0.123, "rev-vdW-DF2": -0.108, "RPBE+D3(0)": -0.127}, {"member": "one Se vacancy in the upper face", "note": "At the path's start one of the sheet's atoms has gone over to its other face, so the well there is of another form of the opening, and isn't given. The path's images include that atom's move, which the gas needn't cause."}, {"member": "two Se vacancies, one in each face and as close as they can be", "r²SCAN+rVV10": -0.153, "HSE06+D3(BJ)": -0.194, "rev-vdW-DF2": -0.147, "RPBE+D3(0)": -0.165}], "agreement": {"margin": 0.02, "all methods": {"on_each_member's_sign": {"agree": 2, "disagree": 0}, "on_each_pair's_order": {"agree": 1, "disagree": 0}}, "HSE06+D3(BJ) against r²SCAN+rVV10": {"on_each_member's_sign": {"agree": 2, "disagree": 0}, "on_each_pair's_order": {"agree": 1, "disagree": 0}, "mean_difference": -0.034, "mean_absolute_difference_as_percent_of_the_mean_size": 27.3, "mean_absolute_difference_in_changes_between_members_as_percent_of_their_mean_size": 24.6}, "rev-vdW-DF2 against r²SCAN+rVV10": {"on_each_member's_sign": {"agree": 2, "disagree": 0}, "on_each_pair's_order": {"agree": 1, "disagree": 0}, "mean_difference": -0.003, "mean_absolute_difference_as_percent_of_the_mean_size": 7.2, "mean_absolute_difference_in_changes_between_members_as_percent_of_their_mean_size": 31.6}, "RPBE+D3(0) against r²SCAN+rVV10": {"on_each_member's_sign": {"agree": 2, "disagree": 0}, "on_each_pair's_order": {"agree": 1, "disagree": 0}, "mean_difference": -0.0215, "mean_absolute_difference_as_percent_of_the_mean_size": 17.3, "mean_absolute_difference_in_changes_between_members_as_percent_of_their_mean_size": 33.3}}}]}